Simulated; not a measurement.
{"formula": "NiRhPt2", "space_group": "P4/mmm", "property": "relaxed structure and formation energy", "method": {"name": "r²SCAN", "program": "dft", "known_error": "On magnetic metals in our tests, it missed measured formation enthalpies by 0.08 eV per atom and volumes by 2% on average. Its competing phases and elements may have used any of our builds. Put on one zero, their energies agreed within 0.13 meV per atom in nine of ten, but about one magnetic run in fifty ended in another state."}, "notes": ["A learned potential took the relaxation's first steps, and DFT finished it. No distortion of lower symmetry was looked for, except any that an order of spins or orbitals brings, so the crystal may be unstable against one.", "The values with spin–orbit coupling rest on a further run, with no atom moved and the spins started along c. All the others leave it out.", "The hull is built from a list of measured and predicted phases of these elements, in the same method. Most of those were relaxed by a learned potential and then loosely by DFT, which in a few left the potential's cell as it was.", "In our tests the cohesive energies of 22 transition metals missed by 0.4 eV per atom on average, and a compound carries its elements' errors in proportion.", "The states at the Fermi level are averaged over about 0.1 eV.", "The formation energy is relative to ferromagnetic fcc Ni, fcc Rh and fcc Pt.", "Our list of phases has no other structure of this formula, so none was compared.", "The magnetic orders were compared without spin–orbit coupling, which is strong on Rh, and can change which is lowest.", "r²SCAN can give a metal moments that are too large, or that the real one lacks, and can choose the wrong order."], "values": {"formation_energy_eV_per_atom": -0.074, "energy_above_hull_meV_per_atom": 20, "cohesive_energy_eV_per_atom": 5.44, "band_gap_eV": 0.0, "states_at_fermi_level_per_eV_per_atom": 1.17, "unenhanced_sommerfeld_coefficient_mJ_per_K2_per_mol_of_atoms": 2.76, "density_g_per_cm3": 16.46, "volume_Å3_per_atom": 13.91, "magnetic_order": "ferromagnetic", "kind_of_order_is_decided_in_this_method": true, "net_moment_μB_per_formula_unit": 2.77, "formation_energy_with_spin_orbit_eV_per_atom": -0.07, "band_gap_with_spin_orbit_eV": 0.0, "states_at_fermi_level_with_spin_orbit_per_eV_per_atom": 1.25, "dimensions_of_bonding": 3, "is_polar": false, "nearest_neighbours_Å": {"Ni–Pt": 2.62, "Rh–Rh": 2.72}, "neighbours": {"Ni": "8 Pt at 2.62 Å and 4 Ni at 2.72 Å [cuboctahedron]", "Rh": "4 Rh at 2.72 Å and 8 Pt at 2.76 Å [cuboctahedron]", "Pt": "4 Ni at 2.62 Å, 4 Pt at 2.72 Å and 4 Rh at 2.76 Å [cuboctahedron]"}, "shortest_distances_of_other_pairs_Å": {"Ni–Rh": 3.77}, "lowest_mixture_of_other_formulas": [{"formula": "NiPt2", "space_group": "I4/mmm", "share_of_atoms": 0.75, "formation_energy_eV_per_atom": -0.125, "structure_is_from": "Alexandria"}, {"formula": "Rh", "share_of_atoms": 0.25}], "energy_above_that_mixture_meV_per_atom": 20}, "structure": {"cell": {"a": 2.717, "c": 7.54}, "sites": [["Ni", "1a", 0, 0, 0], ["Rh", "1b", 0, 0, 0.5], ["Pt", "2h", 0.5, 0.5, 0.2368]], "relaxed_in": "r²SCAN", "before_relaxation": {"source": "a calculated one from the Alexandria database", "space_group": "P4/mmm", "cell": {"a": 2.745, "c": 7.546}, "sites": [["Ni", "1a", 0, 0, 0], ["Rh", "1b", 0, 0, 0.5], ["Pt", "2h", 0.5, 0.5, 0.238]]}}, "notes_on_the_results": {"notes": ["The relaxed crystal is itself among the listed phases, one built by analogy with a form of CoNiPt₂."]}, "run_times": {"relaxation_and_ground_state": ["The learned potential PET-OMat, first guess at the structure, which DFT may not use (4 atoms): 10 s on 4 vCPUs (AMD EPYC).", "r²SCAN single point, 19 runs: from 6 s (4 atoms, 588 k-points, light settings) to 41 s (4 atoms, 588 k-points, spin-polarised, light settings) on 4 vCPUs, summing to 5.1 min.", "r²SCAN single point, 4 runs (8 atoms, spin-polarised): from 10 s (400 k-points, light settings) to 24 s (1,944 k-points) on 16 vCPUs (AMD EPYC), summing to 70 s.", "r²SCAN relaxation (4 atoms, 726 k-points, spin-polarised, 5 steps): 20 s on 4 vCPUs (AMD EPYC).", "r²SCAN relaxation, 5 runs (spin-polarised): from 14 s (8 atoms, 384 k-points, 5 steps) to 38 s (4 atoms, 3,888 k-points, 9 steps) on 16 vCPUs (AMD EPYC), summing to 2.2 min.", "r²SCAN single point with band energies (4 atoms, 3,888 k-points, bands at 333 k-points, spin-polarised): 18 s on 16 vCPUs (AMD EPYC).", "r²SCAN single point with density of states (4 atoms, 3,200 k-points, spin-polarised): 15 s on 16 vCPUs (AMD EPYC).", "r²SCAN+SOC single point with density of states (4 atoms, 3,200 k-points): 31 s on 16 vCPUs (AMD EPYC).", "Together these used 94 vCPU-minutes."]}}